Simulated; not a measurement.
{"title": "A matched pair for the selective deposition of HfO₂: HfCl₄, with iPrOH as the inhibitor, on Ru(0001) and on HfO₂", "precursor": "HfCl₄ [hafnium tetrachloride]", "inhibitor": "iPrOH [isopropanol]", "co-reactant": "H₂O [water]", "series": ["Selective deposition: HfCl₄ [hafnium tetrachloride], after each inhibitor, on two surfaces. The first is bare Ru(0001), and the second is amorphous HfO₂ with 6.7 OH per nm²"], "method": "Plane-wave PAW DFT, on periodic slabs. Learned potentials quenched any glass and proposed the poses and paths, and r²SCAN+rVV10 refined the lowest, so it gives the structures, bond lengths and charges. The other functionals' energies are single points on those structures, with hybrids only where the slab has a gap. A lower pose or path may exist, and only a few sorts of first reaction were searched. On a layer those were up to three sorts at what is left of the surface, and one attack on the inhibitor.", "known_errors": "Such calculations failed our test of whether they predict a measured selectivity. A kinetic rule, which we fixed beforehand, turned their energies into a call of growth on one surface, on the other, or with no selectivity. It was right for 22 of 50 published cases (44%), where always saying “no selectivity” is right for 25. Of the 25 selective cases it got 6 and had 3 backwards, and it called 9 of the other 25 selective. Where all the functionals agreed it was right for 19 of 38. On 24 further cases it got 11, as does that same guess. This tests the slabs, the energies and that rule together, and says nothing of any one energy's accuracy. The simpler comparisons of rates that are given here weren't tested themselves, and neither they nor the methods' agreement should be read as a forecast of whether or where a film grows. Each surface is one small, ideal patch, which is taken to stay as it is. A rate is that of the most reactive site that was found, however scarce, so a face with few such sites can seem as reactive as one with many. Steps, grain boundaries, dirt, later reactions, the precursor's decomposition in the gas and the growth of nuclei are left out, so a ratio of first steps' rates isn't a film's selectivity. This method's transition states missed our check against measurements: r²SCAN+rVV10 put 18 of 19, mostly of small molecules on silicon and metals, lower against the gas than experiments do, and was off by 0.38 eV on average (76% of their mean size, or 3.7 decades in a rate at 250 °C), and rev-vdW-DF2 by 0.30 eV (59%). A second check judged r²SCAN+rVV10's mean errors by pass marks that we fixed beforehand. Its measurements are mostly of small molecules, and its desorptions mostly of weakly bound ones, near 200 K. The 55 free-energy barriers to desorption from metals were 22% off, mostly too high, which passes, but is no better than guessing one value for all (rev-vdW-DF2 was 30% off, mostly too low, and misses). Without Au and Ag r²SCAN+rVV10's error is 32%, which would miss. The 31 on bare oxides and graphite were 18% off, which passes (rev-vdW-DF2 was 29% off, and misses). The 20 prefactors of desorption were 1.5 decades off, mostly too high, which only just passes, but is no better than guessing one value for all. The 16 free-energy barriers to a first reaction on metals were 26% off, mostly too low, which misses (rev-vdW-DF2 was 26% off, mostly too low, and misses). The 14 free-energy barriers to a layer's decomposition on metals were 51% off, mostly too high, which misses, and is no better than guessing one value for all (rev-vdW-DF2 was 50% off, and misses). The worst was four times too high, in a perfect layer that left its fragments no free site, and 3 more layers gave no value. The 10 chances that a precursor reacts at a collision were 4.2 decades off, too high in 8, which misses, and is no better than guessing one value for all (rev-vdW-DF2 was 4.0 decades off, too high in 8, and misses). About half of those references are our estimates from the dose that saturates a face, whereas the calculation is for its best site. The 12 chances that H₂ or CH₄ reacts at a collision with a metal were 1.6 decades off, too high in 12, which passes (rev-vdW-DF2 was 1.0 decades off, too high in 10, and passes). The 43 full layers' densities were 27% off, which misses. On metals the outcome was right for 42 of 43 molecules that react on heating, and 18 of 27 that leave whole, which misses. Another 5 of its slowest cases hadn't ended. No rate was checked for a precursor of Mo, Ru or Hf, on a native oxide, or for any precursor on a layer.", "definitions": "Energies are electronic ones, in eV, with no zero-point term. A binding energy, a top and a reaction energy count from the surface and the molecule apart, and are negative where they lie lower. A reaction's top is its highest saddle, or what stands in for one, and its products may lie higher still. Its barrier is that top above the whole molecule's bound state, as it's given. No barrier was searched between that state and the gas or a path's start, so the desorption barrier is taken as the binding's size. A reaction's values are those of the site where its path was followed, and its product may lie lower at another. A table of the fastest reaction's rates takes each method's own fastest at each temperature. But on a layer each reaction's way in from the gas was followed too, and gives the top where it's the harder step. A layer's loss counts from the intact layer, with any co-reactant apart. It's that of one of the better-held molecules, so a weaker one may go sooner, and the last ones later. A method that has no value for it is given r²SCAN+rVV10's in the fates. Those and the uptakes are a freshly dosed layer's, before any co-reactant. A star marks what is bound to the surface, and ·H a molecule or ligand that has taken up a hydrogen.", "rates": {"about": "Rates are by transition-state theory, from each named method's energies on r²SCAN+rVV10's structures, with a value for each temperature. The spread is the range of the methods' logarithms. rev-vdW-DF2 and optB88-vdW are close kin, so their agreement shows little. Gases are ideal, with their translation, rigid rotation, symmetry number and spin. Calculated vibrations are r²SCAN+rVV10's harmonic ones, of the whole molecule and of the surface's light atoms that it engages. A small imaginary one counts as real, and any under 50 cm⁻¹ is raised to that. Vibrations from the clean face are r²SCAN+rVV10's harmonic ones for the same sort of state without the inhibitor, so they leave out any entropy that crowding takes. Estimated vibrations come from a rule of ours, which turns a gas's rigid motions into soft vibrations and is fitted to calculated ones, so their prefactors are only typical ones. On 919 calculated states, most of them outside that fit, it misses the free energy's thermal part by 12% on average (about 13-fold in a rate at 280 °C), and by far more with bulky ligands, so it's shifted to match a like calculated state where there is one. Every site is taken to cover 0.2 nm², to match the calculated one, to ignore its neighbours and to trap each molecule that strikes it while it's empty. Desorption follows from that by detailed balance. “At once” marks a constant over kT/h, about 10¹³ s⁻¹, where this theory fails and no spread is given. A reaction's rate is how fast an unreacted site is converted for good, if that were its only reaction. A product can fall back until its by-product leaves, or until a further step uses it up, which is assumed to take a second. Only the time that a site spends unreacted is counted, so a rate can exceed that step's. A layer's group that leaves as a molecule counts as lost only once it's in the gas. An H atom that splits off an arriving molecule on a metal is assumed not to return. The rate includes the wait for a molecule, so it can't exceed the collisions, and methods that all reach that limit may still differ on the barrier. Tunnelling, other conformers and a weakly bound molecule's free gliding are left out, so the spread isn't the whole error. These are single steps on an ideal face, and not rates of growth.", "celsius": [150, 250, 350], "pressures_Pa": {"precursor": 10, "inhibitor": 100, "co-reactant": 100}}, "surfaces": {"Ru(0001)": {"is": "bare Ru(0001)", "work_function_eV": {"r²SCAN+rVV10": 5.15}}, "HfO₂": {"is": "amorphous HfO₂ with 6.7 OH per nm²", "note": "This is one patch of 1.2 nm² of one glass, whose sites differ from each other and from other patches'.", "slab's_band_edges_from_the_vacuum_eV": {"r²SCAN+rVV10": {"highest_filled": -5.69, "lowest_empty": -1.4}, "HSE06-D3(BJ)": {"highest_filled": -6.39, "lowest_empty": -1.07}}}}, "precursor_on_the_clean_surfaces": {"Ru(0001)": {"cell": "1.01 nm², 64 atoms before the gas, 3×3 k-points and 510 eV", "whole_molecule": {"held_by": "4 bonds between its Hf and the face's Ru and 3 bonds between its Cl and the face's Ru", "shortest_distances_Å": {"its Hf to the face's Ru": 2.54, "its Cl to the face's Ru": 2.45}, "its_most_stretched_bond": "Hf–Cl, by 10%", "bader_charge_of_the_bound_molecule_e": -0.32, "binding_energy_eV": {"r²SCAN+rVV10": -2.91, "rev-vdW-DF2": -2.4, "optB88-vdW": -2.38, "spread": "0.53 eV (18%)"}, "vibrations": "calculated", "desorption": {"log10_prefactor_per_second_at_250_C": 17.1, "log10_rate_constant_per_second": {"r²SCAN+rVV10": [-16.3, -9.9, -5.6], "rev-vdW-DF2": [-10.2, -5.0, -1.4], "optB88-vdW": [-9.9, -4.7, -1.2], "spread": [6.4, 5.2, 4.4]}}}, "fastest_reaction_by_r²SCAN+rVV10_at_250_C": {"equation": "HfCl₄ → HfCl₃* + Cl*", "doubts": ["Some of these results are doubtful; see the notes after them."], "sort": "scission of its Hf–Cl bond", "lengths_at_its_top_Å": {"Hf–Cl, parting": 4.21}, "bader_charge_of_the_gas's_atoms_at_its_end_e": -0.28, "reaction_energy_eV": {"r²SCAN+rVV10": -2.92, "rev-vdW-DF2": -2.41, "optB88-vdW": -2.32, "spread": "0.60 eV (21%)"}, "vibrations": "calculated", "log10_prefactor_per_second_at_250_C": 12.7, "notes_on_the_results": {"doubts": ["By r²SCAN+rVV10 at 250 °C its product mostly falls back, so its rate rests on the assumed further step, and would be higher if that is quicker, as when its parts move apart on the metal or one of them desorbs.", "Its saddle is very loose, or another motion's."]}}}, "HfO₂": {"cell": "1.19 nm², 105 atoms before the gas, 1×1 k-points and 540 eV", "whole_molecule": {"held_by": "2 bonds between its Hf and the face's O, 1 bond between its Cl and the face's Hf and 2 hydrogen bonds between its Cl and the face's H", "shortest_distances_Å": {"its Hf to the face's O": 2.13, "its Cl to the face's Hf": 2.75, "its Cl to the face's H": 2.24}, "its_most_stretched_bond": "Hf–Cl, by 9%", "bader_charge_of_the_bound_molecule_e": -0.12, "binding_energy_eV": {"r²SCAN+rVV10": -2.85, "rev-vdW-DF2": -2.36, "optB88-vdW": -2.59, "HSE06-D3(BJ)": -3.03, "ωB97M-V": -3.01, "spread": "0.67 eV (24%)"}, "vibrations": "calculated", "desorption": {"log10_prefactor_per_second_at_250_C": 17.6, "log10_rate_constant_per_second": {"r²SCAN+rVV10": [-15.0, -8.7, -4.5], "rev-vdW-DF2": [-9.2, -4.1, -0.6], "optB88-vdW": [-11.9, -6.3, -2.5], "HSE06-D3(BJ)": [-17.2, -10.5, -6.0], "ωB97M-V": [-16.9, -10.3, -5.9], "spread": [8.0, 6.4, 5.4]}}}, "fastest_reaction_by_r²SCAN+rVV10_at_250_C": {"equation": "O–H* + HfCl₄ → O–HfCl₃* + HCl", "sort": "exchange of its Cl with the face's O–H", "lengths_at_its_top_Å": {"O–H, parting": 1.39, "H–Cl, forming": 1.43, "Hf–O, forming": 1.88}, "reaction_energy_with_the_by_product_in_the_gas_eV": {"r²SCAN+rVV10": -1.53, "rev-vdW-DF2": -1.23, "optB88-vdW": -1.38, "HSE06-D3(BJ)": -1.68, "ωB97M-V": -1.65, "spread": "0.45 eV (29%)"}, "desorption_barrier_of_the_by_product_eV": {"r²SCAN+rVV10": 0.39, "rev-vdW-DF2": 0.37, "optB88-vdW": 0.41, "HSE06-D3(BJ)": 0.42, "ωB97M-V": 0.34, "spread": "0.08 eV (21%)"}, "vibrations": "calculated", "log10_prefactor_per_second_at_250_C": 12.5}, "other_reactions": [{"equation": "HfCl₄ → HfCl₃* + Cl*", "r²SCAN+rVV10": {"reaction_energy_eV": -2.65}, "notes_on_the_results": {"doubts": ["At 250 °C its product mostly falls back."]}}]}}, "inhibitor_on_the_clean_surfaces": {"Ru(0001)": {"cell": "1.01 nm², 64 atoms before the gas, 3×3 k-points and 540 eV", "whole_molecule": {"held_by": "1 bond between its O and the face's Ru", "shortest_distances_Å": {"its O to the face's Ru": 2.24}, "bader_charge_of_the_bound_molecule_e": 0.02, "binding_energy_eV": {"r²SCAN+rVV10": -1.09, "rev-vdW-DF2": -0.89, "optB88-vdW": -0.94, "spread": "0.20 eV (18%)"}, "vibrations": "calculated", "desorption": {"log10_prefactor_per_second_at_250_C": 16.6, "log10_rate_constant_per_second": {"r²SCAN+rVV10": [4.5, 6.8, 8.4], "rev-vdW-DF2": [6.9, 8.8, 10.0], "optB88-vdW": [6.3, 8.3, 9.6], "spread": [2.4, 2.0, 1.6]}}}, "fastest_reaction_by_r²SCAN+rVV10_at_250_C": {"equation": "iPrOH → OiPr* + H*, by O–H scission", "sort": "scission of its O–H bond", "lengths_at_its_top_Å": {"O–H, parting": 1.42}, "bader_charge_of_the_gas's_atoms_at_its_end_e": -0.78, "reaction_energy_eV": {"r²SCAN+rVV10": -1.96, "rev-vdW-DF2": -1.66, "optB88-vdW": -1.68, "spread": "0.30 eV (15%)"}, "vibrations": "calculated and estimated", "log10_prefactor_per_second_at_250_C": 12.7}, "other_reactions": [{"equation": "iPrOH → C₃H₇O* + H*, by C–H scission", "doubts": ["Some of these results are doubtful; see the notes after them."], "r²SCAN+rVV10": {"reaction_energy_eV": -1.42}, "notes_on_the_results": {"doubts": ["Its reaction energy is that of a lower form of the product, to which no way was calculated."]}}]}, "HfO₂": {"cell": "1.19 nm², 105 atoms before the gas, 1×1 k-points and 540 eV", "whole_molecule": {"held_by": "1 bond between its O and the face's Hf and 1 hydrogen bond between its H and the face's O", "shortest_distances_Å": {"its O to the face's Hf": 2.39, "its H to the face's O": 2.1}, "bader_charge_of_the_bound_molecule_e": 0.01, "binding_energy_eV": {"r²SCAN+rVV10": -1.25, "rev-vdW-DF2": -1.05, "optB88-vdW": -1.25, "HSE06-D3(BJ)": -1.26, "ωB97M-V": -1.31, "spread": "0.26 eV (21%)"}, "vibrations": "calculated", "desorption": {"log10_prefactor_per_second_at_250_C": 17.3, "log10_rate_constant_per_second": {"r²SCAN+rVV10": [3.7, 6.3, 8.1], "rev-vdW-DF2": [6.0, 8.2, 9.7], "optB88-vdW": [3.7, 6.3, 8.1], "HSE06-D3(BJ)": [3.6, 6.3, 8.0], "ωB97M-V": [3.0, 5.7, 7.6], "spread": [3.0, 2.5, 2.1]}}}, "fastest_reaction_by_r²SCAN+rVV10_at_250_C": {"equation": "OH* + iPrOH → OiPr* + H₂O", "sort": "condensation of its O–H with the face's O–H group", "lengths_at_its_top_Å": {"O–H, parting": 1.18, "H–O, forming": 1.24, "Hf–O, forming": 2.21}, "desorption_barrier_of_the_by_product_eV": {"r²SCAN+rVV10": 1.0, "rev-vdW-DF2": 0.87, "optB88-vdW": 0.96, "HSE06-D3(BJ)": 0.88, "ωB97M-V": 1.01, "spread": "0.14 eV (14%)"}, "vibrations": "calculated", "log10_prefactor_per_second_at_250_C": 12.8}, "other_reactions": [{"equation": "iPrOH → OiPr* + H*, by O–H scission", "r²SCAN+rVV10": {"reaction_energy_eV": -1.1}, "notes_on_the_results": {"doubts": ["At 250 °C its product mostly falls back."]}}]}}, "inhibitor_layers": {"Ru(0001)": {"form": "a layer of C₃H₇O from iPrOH, held by O–Ru bonds (iPrOH → C₃H₇O* + ½ H₂)", "molecules_in_the_cell": 6, "height_Å": 4.6, "bonds_to_the_face": {"O–Ru": {"for_each_molecule": 3.0, "mean_Å": 2.17}}, "share_of_the_face_hidden_from_above": 0.88, "widest_opening_from_above_Å": 2.4, "widest_opening_with_one_missing_Å": 3.6, "energy_of_adding_the_first_eV": {"r²SCAN+rVV10": -1.24, "rev-vdW-DF2": -1.09, "optB88-vdW": -1.18, "spread": "0.15 eV (12%)"}, "loss_by_heat": {"equation": "C₃H₇O* → C₃H₆O + H*", "doubts": ["Some of these results are doubtful; see the notes after them."], "reaction_energy_with_the_by_product_in_the_gas_eV": {"r²SCAN+rVV10": 1.16, "rev-vdW-DF2": 0.92, "optB88-vdW": 1.09, "spread": "0.24 eV (21%)"}, "vibrations": "calculated", "log10_rate_per_molecule_per_second": {"r²SCAN+rVV10": [4.2, 5.9, 7.1], "rev-vdW-DF2": [4.6, 6.3, 7.4], "optB88-vdW": [4.2, 5.9, 7.1], "spread": [0.4, 0.4, 0.3]}, "notes_on_the_results": {"doubts": ["A stretch of its way has no located saddle, and a higher one may lie there.", "The layer is crowded, in that its weakest molecule gains 0.4 eV less than a lone one in r²SCAN+rVV10. Any one molecule's loss can relieve that, so a fast loss may only thin the layer."]}}, "loss_by_H₂O": {"equation": "C₃H₇O* + H₂O → iPrOH + OH*", "doubts": ["Some of these results are doubtful; see the notes after them."], "note": "In r²SCAN+rVV10 its top is crossed far faster than this, and the rate is set by the escape of what leaves.", "reaction_energy_with_the_by_product_adsorbed_eV": {"r²SCAN+rVV10": -0.57, "rev-vdW-DF2": -0.41, "optB88-vdW": -0.45, "spread": "0.16 eV (28%)"}, "reaction_energy_with_the_by_product_in_the_gas_eV": {"r²SCAN+rVV10": 0.61, "rev-vdW-DF2": 0.53, "optB88-vdW": 0.63, "spread": "0.10 eV (16%)"}, "the_same_with_the_product_settled_to_a_lower_form_which_the_rates_do_not_use_eV": {"r²SCAN+rVV10": 0.5, "rev-vdW-DF2": 0.42, "optB88-vdW": 0.54, "spread": "0.12 eV (24%)"}, "vibrations": "calculated", "notes_on_the_results": {"doubts": ["A path with a saddle 0.15 eV lower was passed over, for its poorer product or its other stages.", "This is of H₂O's binding. The face has rearranged under the bound molecule, in that 2 of its Ru–O bonds parted. The binding includes that, and no barrier to it was searched for.", "The layer is crowded, in that its weakest molecule gains 0.4 eV less than a lone one in r²SCAN+rVV10. Any one molecule's loss can relieve that, so a fast loss may only thin the layer."]}}}, "HfO₂": {"form": "a layer of C₃H₇O from iPrOH, held by O–Hf bonds, in place of some of the face's OH (iPrOH + OH* → C₃H₇O* + H₂O)", "molecules_in_the_cell": 6, "molecules_per_nm2": 5.0, "height_Å": 2.8, "bonds_to_the_face": {"O–Hf": {"for_each_molecule": 1.7, "mean_Å": 2.15}}, "share_of_the_face_hidden_from_above": 0.91, "widest_opening_from_above_Å": 1.8, "widest_opening_with_one_missing_Å": 1.9, "face's_protons_left_in_the_cell": {"O–H": 2}, "energy_of_adding_the_first_eV": {"r²SCAN+rVV10": -0.2, "rev-vdW-DF2": -0.16, "optB88-vdW": -0.26, "HSE06-D3(BJ)": -0.26, "ωB97M-V": -0.23, "spread": "0.10 eV (50%)"}, "loss_by_heat": {"equation": "C₃H₇O* + H* → iPrOH", "doubts": ["Some of these results are doubtful; see the notes after them."], "reaction_energy_with_the_by_product_in_the_gas_eV": {"r²SCAN+rVV10": 1.19, "rev-vdW-DF2": 0.93, "optB88-vdW": 1.13, "HSE06-D3(BJ)": 1.14, "ωB97M-V": 1.26, "spread": "0.33 eV (28%)"}, "vibrations": "calculated", "log10_rate_per_molecule_per_second": {"r²SCAN+rVV10": [4.9, 7.5, 9.0], "rev-vdW-DF2": [7.9, 9.4, 10.1], "optB88-vdW": [5.5, 7.9, 9.4], "HSE06-D3(BJ)": [5.5, 7.8, 9.1], "ωB97M-V": [4.1, 6.8, 8.4], "spread": [2.6, 1.7]}, "notes_on_the_results": {"doubts": ["The step C₃H₇O* + H* → iPrOH uses up a cell's 2 remaining acidic H, so by itself it can take at most 2 of its 6 molecules, and only thins the layer.", "The layer is crowded, in that its weakest molecule gains 0.6 eV less than a lone one in r²SCAN+rVV10. Any one molecule's loss can relieve that, so a fast loss may only thin the layer."]}}, "loss_by_H₂O": {"equation": "C₃H₇O* + H₂O → iPrOH + OH*", "doubts": ["Where a top has no imaginary vibration, its softest one is taken as the reaction's.", "Some of these results are doubtful; see the notes after them."], "reaction_energy_with_the_by_product_in_the_gas_eV": {"r²SCAN+rVV10": 0.09, "rev-vdW-DF2": 0.06, "optB88-vdW": 0.22, "HSE06-D3(BJ)": 0.15, "ωB97M-V": 0.22, "spread": "0.16 eV"}, "vibrations": "calculated", "notes_on_the_results": {"doubts": ["Its top has no imaginary vibration among the atoms that were moved, so it's very flat, or needs more of the face to move.", "The layer is crowded, in that its weakest molecule gains 0.6 eV less than a lone one in r²SCAN+rVV10. Any one molecule's loss can relieve that, so a fast loss may only thin the layer."]}}, "notes_on_the_results": {"doubts": ["At 200 °C, with the inhibitor at 100 Pa and what it gives off at 0.1 Pa, this layer's free energy is about 0.2 eV a cell above that of a layer of 5 molecules, by r²SCAN+rVV10 and a lone molecule's thermal terms. So it would fill only with more of the inhibitor, or less of that gas."]}}}, "precursor_on_a_full_layer": {"Ru(0001)": {"note": "These take the layer as given, though r²SCAN+rVV10 doesn't show it to stay at 150 or 250 or 350 °C.", "cell": "1.57 nm², with 166 atoms in the slab and its layer, 2×2 k-points and a cutoff of 540 eV", "doubts": ["Some of these results are doubtful; see the notes after them."], "whole_molecule": {"held_by": "no bond or hydrogen bond, going by distances", "shortest_distances_Å": {"its Hf to an inhibitor's H": 2.93}, "height_of_its_Hf_above_the_undisturbed_layer's_highest_heavy_atom_Å": 2.7, "bader_charge_of_the_bound_molecule_e": -0.01, "binding_energy_eV": {"r²SCAN+rVV10": -0.44, "rev-vdW-DF2": -0.34, "optB88-vdW": -0.52, "spread": "0.18 eV (41%)"}, "vibrations": "estimated", "desorption": {"log10_rate_constant_per_second": {"r²SCAN+rVV10": [12.5, "at once", "at once"], "rev-vdW-DF2": ["at once", "at once", "at once"], "optB88-vdW": [11.6, 12.6, "at once"]}}}, "notes_on_the_results": {"doubts": ["The whole precursor also has a lower state between the inhibitors. In r²SCAN+rVV10 it lies at -1.79 eV from the gas, and a held structure on that way in at -0.21. The rates don't wait in it, and so may be too high where it's cool."]}}, "HfO₂": {"note": "These take the layer as given, though r²SCAN+rVV10 doesn't show it to stay at 150 or 250 or 350 °C.", "cell": "1.19 nm², with 159 atoms in the slab and its layer, 1×1 k-points and a cutoff of 540 eV", "whole_molecule": {"held_by": "no bond or hydrogen bond, going by distances", "shortest_distances_Å": {"its Cl to an inhibitor's H": 2.89}, "height_of_its_Hf_above_the_undisturbed_layer's_highest_heavy_atom_Å": 1.1, "bader_charge_of_the_bound_molecule_e": 0.0, "binding_energy_eV": {"r²SCAN+rVV10": -0.45, "rev-vdW-DF2": -0.4, "optB88-vdW": -0.61, "HSE06-D3(BJ)": -0.58, "ωB97M-V": -0.52, "spread": "0.21 eV (47%)"}, "vibrations": "estimated", "desorption": {"log10_rate_constant_per_second": {"r²SCAN+rVV10": [12.4, "at once", "at once"], "rev-vdW-DF2": ["at once", "at once", "at once"], "optB88-vdW": [10.5, 11.7, 12.4], "HSE06-D3(BJ)": [10.9, 12.0, 12.7], "ωB97M-V": [11.6, 12.5, "at once"]}}}}}, "precursor_on_a_layer_with_one_molecule_missing": {"Ru(0001)": {"note": "These take the layer as given, though r²SCAN+rVV10 doesn't show it to stay at 150 or 250 or 350 °C.", "cell": "1.57 nm², with 155 atoms in the slab and its layer, 2×2 k-points and a cutoff of 540 eV", "doubts": ["Some of these results are doubtful; see the notes after them."], "whole_molecule": {"held_by": "bonding of its Hf to an inhibitor's O, bonding of its Hf to the face's Ru and bonding of its Cl to the face's Ru", "shortest_distances_Å": {"its Cl to the face's Ru": 2.5, "its Hf to the face's Ru": 2.61, "its Hf to an inhibitor's O": 1.97}, "height_of_its_Hf_above_the_undisturbed_layer's_highest_heavy_atom_Å": -1.3, "bader_charge_of_the_bound_molecule_e": -0.27, "binding_energy_eV": {"r²SCAN+rVV10": -3.42, "rev-vdW-DF2": -2.93, "optB88-vdW": -3.01, "spread": "0.49 eV (14%)"}, "vibrations": "estimated", "desorption": {"log10_prefactor_per_second_at_250_C": 17.0, "log10_rate_constant_per_second": {"r²SCAN+rVV10": [-22.5, -14.9, -9.8], "rev-vdW-DF2": [-16.7, -10.2, -5.9], "optB88-vdW": [-17.6, -11.0, -6.5], "spread": [5.8, 4.7, 3.9]}}}, "other_reactions": [{"equation": "HfCl₄ → HfCl₃* + Cl*", "doubts": ["Some of these results are doubtful; see the notes after them."], "notes_on_the_results": {"doubts": ["It rises to its products, with no saddle.", "At 250 °C its product mostly falls back.", "Its own way in had a hump, which isn't counted, since in the learned potential another pose gets to the face more easily. No path between the two was searched.", "The search moved inhibitors by up to 2.9 Å across the face, and the energies include that. No barrier to those moves was calculated, so the layer may block more than this shows."]}}], "notes_on_the_results": {"doubts": ["The search moved inhibitors by up to 1.6 Å across the face, and the energies include that. No barrier to those moves was calculated, so the layer may block more than this shows."]}}}, "comparison": {"about": "These are calculated steps on ideal slabs, and no forecast of whether or where a film grows, even where the methods agree. A rule that we built on such steps called 22 of 50 published cases of selective deposition rightly (44%), where always saying “no selectivity” gets 25. What follows comes from the same states as the rates above. The precursor's uptake is how often an empty site gains it for at least a second. Where the bound molecule stays that long, every collision is assumed to count, less any that a calculated saddle before that state turns back. Otherwise it's the collisions times the chance of its likeliest reaction that leaves its central atom there. It has a range where a product can fall back or carry that atom off, or where the whole molecule, if it ignored its neighbours, would fill most sites but leaves within a second, as the further step that uses that state up takes a second or no time. Where r²SCAN+rVV10 has a by-product leave within that second, its calculated exit is the further step, and gives no range. By our own criterion the inhibitor stays where a lone molecule takes the layer's form within 100 s at 100 Pa, and then can't return to the gas within a second. A form that loses an H to a metal, or an acidic one to a bare metallic nitride's N or a metal's adsorbed O (whose hop to the metal is assumed), stays instead unless it's over 0.2 eV uphill in free energy, with that H adsorbed or gone as H₂ at 0.1 Pa, and always where we lack the H's energy. The layer is then taken to be complete, unless heat removes one of its molecules, or takes one over the top of a scission on a metal (other than a β hydrogen's), within a second, which may only thin it, and the precursor then has no rate. Nor has it where a form that wouldn't last crosses such a top, or loses one of two fragments other than H, sooner than it returns to the gas. Otherwise, where no form stays the surface is taken to be clean, though a few molecules may still break there, and where only another form does, whose layer wasn't calculated, the precursor has no rate. A layer is full by our own cut-off on what a further molecule gains, and a missing molecule's site is as it was before the inhibitor came. Further bonds, cross-links and reactions of a molecule's leftover ligands are left out, and only a few sorts of loss were searched. A form that has given off a by-product is assumed not to return, though on a hydroxylated oxide it might, by taking a neighbouring OH's proton.", "the_inhibitor's_fate": {"Ru(0001)": {"r²SCAN+rVV10": ["thins or decomposes", "thins or decomposes", "thins or decomposes"], "rev-vdW-DF2": ["thins or decomposes", "thins or decomposes", "thins or decomposes"], "optB88-vdW": ["thins or decomposes", "thins or decomposes", "thins or decomposes"]}, "HfO₂": {"r²SCAN+rVV10": ["is thinned by heat", "is thinned by heat", "is thinned by heat"], "rev-vdW-DF2": ["is thinned by heat", "is thinned by heat", "is thinned by heat"], "optB88-vdW": ["is thinned by heat", "is thinned by heat", "is thinned by heat"], "HSE06-D3(BJ)": ["is thinned by heat", "is thinned by heat", "is thinned by heat"], "ωB97M-V": ["is thinned by heat", "is thinned by heat", "is thinned by heat"]}}, "log10_of_the_precursor's_uptake_on_Ru(0001)_over_that_on_HfO₂": {"without the inhibitor": {"r²SCAN+rVV10": [0.0, 0.0, 0.0], "rev-vdW-DF2": [0.0, 0.0, 0.0], "optB88-vdW": [0.0, 0.0, 0.0], "spread": [0.0, 0.0, 0.0]}}, "at_250_C": {"without the inhibitor": "By r²SCAN+rVV10, on Ru(0001) the precursor binds by 2.9 eV and stays, and is assumed to be taken up at every collision, which is an upper limit, as any barrier on its way in is left out. On HfO₂ the precursor binds by 2.8 eV and stays, and is assumed to be taken up at every collision, which is an upper limit, as any barrier on its way in is left out. Its calculated uptake is within tenfold on the two by all 3 methods. It's over 1 s⁻¹ on both by all 3 methods."}}}